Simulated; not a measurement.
{"formula": "ZnSb2O6", "space_group": "P4_2/mnm", "property": "the band gap in LAK, TASK, mTASK or HLE17, semilocal stand-ins for a hybrid", "method": {"name": "a meta-GGA made for gaps, starting from the crystal as relaxed in r²SCAN", "program": "VASP 6.6.1", "settings": {"functional": "LAK"}, "run_in": "LAK", "in_general": "Each meta-GGA is self-consistent on the ground state's structure and magnetic order, without spin–orbit coupling. Against measured gaps, our mean signed errors for s–p semiconductors and for insulators over 4.5 eV were: TASK +0.1 and −0.5 eV, mTASK +0.4 and +0.5, LAK −0.2 and −2.4, HLE17 −0.3 and −1.7, and r²SCAN −0.6 and −2.5. All were low for oxides with empty d shells, and TASK averaged −0.7 in oxides and fluorides. VASP gives the levels, and our own scripts find the band edges. Any check in GPAW calls Libxc through a wrapper of our own for LAK and HLE17, and makes some of its PAW files afresh."}, "values": {"band_gap_in_LAK_in_eV": 1.94, "excess_of_the_least_direct_gap_over_the_band_gap_in_LAK_in_eV": 0.01}, "structure": {"cell": {"a": 4.682, "c": 9.294}, "sites": [["Zn", "2a", 0, 0, 0], ["Sb", "4e", 0, 0, 0.3322], ["O", "4f", 0.3111, 0.3111, 0], ["O", "8j", 0.3007, 0.3007, 0.3267]], "relaxed_in": "r²SCAN", "starting_structure": "a measured one from the Crystallography Open Database"}, "notes_on_the_results": {"notes": ["Band gap in LAK, by VASP, on the structure that r²SCAN gave: 1.94 eV, indirect, from a point near k = (0.43, 0, 0) to Γ. The least direct gap is 1.96 eV, at Γ. Here k is in the reciprocal axes of the conventional cell.", "Band gap in r²SCAN itself, by our DFT code in the ground state: 1.65 eV, indirect, from a point near k = (0.43, 0, 0) to Γ."]}, "run_times": {"this_calculation": ["VASP, LAK ground state and band-edge search (18 atoms, 75 k-points): 5.0 min on 16 vCPUs (AMD EPYC)."]}}